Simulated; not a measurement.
{"formula": "K2PbBr4", "space_group": "Cmmm", "property": "Bader charges", "method": {"name": "r²SCAN+rVV10, with Bader's analysis of the density", "program": "our DFT code", "known_error": "In our tests on over 100 crystals, our DFT code's and VASP's mean charges of an element differed by 0.01 e in the median, and by about 0.3 e at most, in perchlorates, where our DFT code's match a calculation with all the electrons."}, "notes": ["Sites are numbered by element in the order of the structure's list, and are given only where an element's atoms differ by 0.05 e or more.", "A Bader charge is not an oxidation state: in a salt it's usually smaller, and in an alloy it also counts how the atoms share the space.", "Our own script averages the atoms' charges, and gives any maximum of the density on a bond between two like atoms of a non-metal or metalloid to those atoms.", "The values leave out spin–orbit coupling.", "The remaining notes are on the crystal's structure and ground state.", "Without spin–orbit coupling, the gap in r²SCAN+rVV10 of a halide of Tl or Pb is typically about 10% too narrow.", "With spin–orbit coupling a gap in r²SCAN+rVV10 is usually too narrow, so it needn't be nearer the real one than the gap without."], "values": {"mean_charges_e": {"K": 0.84, "Pb": 1.18, "Br": -0.72}, "charges_of_unlike_sites_e": {"Br1": -0.68, "Br2": -0.75}, "mean_basin_volumes_Å3": {"K": 22.0, "Pb": 25.6, "Br": 43.9}}, "structure": {"cell": {"a": 9.329, "b": 13.027, "c": 4.489}, "sites": [["K", "4e", 0.25, 0.25, 0], ["Pb", "2c", 0.5, 0, 0.5], ["Br", "4g", 0.2775, 0, 0], ["Br", "4j", 0, 0.2677, 0.5]], "relaxed_in": "r²SCAN+rVV10", "starting_structure": "a calculated one from the Alexandria database"}, "ground_state": {"method": "r²SCAN+rVV10", "program": "our DFT code", "energy_above_hull_meV_per_atom": 29, "magnetic_order": "none"}, "notes_on_the_results": {"notes": ["The basins leave out 10% of the cell, where the density is under 0.001 electrons per bohr³.", "The remaining notes are on the crystal's structure and ground state.", "Another structure of this formula, one built by analogy with a form of K₂PbCl₄, in space group Pbam, lies 25 meV per atom below the crystal."]}, "run_times": {"this_property": ["Our DFT code, r²SCAN+rVV10 single point with Bader charges (7 atoms, 144 k-points): 27 s on 4 vCPUs (Intel Xeon)."]}}